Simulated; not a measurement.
{"formula": "SrLaCuTeSe2", "space_group": "Cmcm", "property": "relaxed structure and formation energy", "method": {"name": "r²SCAN+rVV10", "program": "dft", "known_error": "On compounds with a large volume per atom in our tests, it missed measured formation enthalpies by 0.06 eV per atom and volumes by 1.7% on average. Its competing phases and elements may have used one too. Put on one zero, their energies agreed within 0.13 meV per atom in nine of ten, but about one magnetic run in fifty ended in another state."}, "notes": ["A learned potential took the relaxation's first steps, and DFT finished it. No distortion of lower symmetry was looked for, except any that an order of spins or orbitals brings, so the crystal may be unstable against one.", "The values with spin–orbit coupling rest on a further run, with no atom moved. All the others leave it out.", "The hull is built from a list of measured and predicted phases of these elements, in the same method. Most of those were relaxed by a learned potential and then loosely by DFT, which in a few left the potential's cell as it was.", "In our tests the cohesive energies of 22 transition metals missed by 0.4 eV per atom on average, and a compound carries its elements' errors in proportion.", "Our list of phases has no other structure of this formula, so none was compared.", "r²SCAN+rVV10 puts Cu's and Ag's filled d levels too high, so such a compound's gap is typically 0.6 to 1.1 eV too narrow, and can close."], "values": {"formation_energy_eV_per_atom": -1.691, "energy_above_hull_meV_per_atom": 55, "cohesive_energy_eV_per_atom": 4.73, "band_gap_eV": 1.32, "gap_is_direct": false, "least_direct_gap_eV": 1.35, "density_g_per_cm3": 5.54, "volume_Å3_per_atom": 28.75, "magnetic_order": "none", "formation_energy_with_spin_orbit_eV_per_atom": -1.687, "band_gap_with_spin_orbit_eV": 1.24, "least_direct_gap_with_spin_orbit_eV": 1.29, "dimensions_of_bonding": 3, "is_polar": false, "nearest_neighbours_Å": {"Cu–Se": 2.46, "Cu–Te": 2.66, "La–Se": 2.99, "Sr–Se": 3.15}, "neighbours": {"Sr": "4 Se at 3.15 Å and 2 Te at 3.32 Å [SrSe₄Te₂ trigonal prism]", "La": "4 Se at 2.99 Å and 2 Te at 3.18 Å [LaSe₄Te₂ octahedron, angles 87 to 93°]", "Cu": "2 Se at 2.46 Å and 2 Te at 2.66 Å [CuSe₂Te₂ tetrahedron, angles 104 to 112°]", "Te": "2 Cu at 2.66 Å (106° apart), 2 La at 3.18 Å and 2 Sr at 3.32 Å", "Se": "1 Cu at 2.46 Å, 2 La at 2.99 Å and 2 Sr at 3.15 Å"}, "shortest_distances_of_other_pairs_Å": {"Sr–Cu": 3.51, "La–Cu": 3.63}, "lowest_mixture_of_other_formulas": [{"formula": "SrLa2Se4", "space_group": "I-42d", "share_of_atoms": 0.583, "formation_energy_eV_per_atom": -2.382, "structure_is_from": "the Materials Project"}, {"formula": "Cu7Te4", "space_group": "P-3m1", "share_of_atoms": 0.229, "formation_energy_eV_per_atom": -0.071, "structure_is_from": "OQMD"}, {"formula": "SrTe", "space_group": "Fm-3m", "share_of_atoms": 0.167, "formation_energy_eV_per_atom": -2.04, "structure_is_from": "the Materials Project"}, {"formula": "Cu", "share_of_atoms": 0.021}], "energy_above_that_mixture_meV_per_atom": 55}, "structure": {"cell": {"a": 4.245, "b": 13.887, "c": 11.706}, "sites": [["Sr", "4c", 0, 0.2266, 0.25], ["La", "4a", 0, 0, 0], ["Cu", "4c", 0, 0.5255, 0.25], ["Te", "4c", 0, 0.9103, 0.25], ["Se", "8f", 0, 0.3655, 0.584]], "relaxed_in": "r²SCAN+rVV10", "before_relaxation": {"source": "a calculated one from the Open Quantum Materials Database", "space_group": "Cmcm", "cell": {"a": 4.248, "b": 14.083, "c": 11.71}, "sites": [["Sr", "4c", 0, 0.2262, 0.25], ["La", "4a", 0, 0, 0], ["Cu", "4c", 0, 0.5263, 0.25], ["Te", "4c", 0, 0.9101, 0.25], ["Se", "8f", 0, 0.366, 0.5828]]}}, "notes_on_the_results": {"notes": ["Through its 2 Te and 4 Se, Sr shares faces with 2 Sr, edges with 2 La and 3 Cu, and corners with 8 La and 2 Cu. Through its 2 Te and 4 Se, La shares edges with 2 Sr, 2 La and 4 Cu, and corners with 8 Sr and 2 La (La–Te–La 134°). Through its 2 Te and 2 Se, Cu shares edges with 3 Sr and 4 La, and corners with 2 Sr and 2 Cu (Cu–Te–Cu 106°).", "The formation energy is relative to fcc Sr (ferromagnetic in r²SCAN+rVV10, unlike the real metal; the moments lower that metal by about 8 meV per Sr atom), double hcp La, fcc Cu, trigonal Te and trigonal Se.", "No moments survive from a start with parallel spins.", "The band gap is indirect, from Γ to the zone-boundary point k = (0, 1, 0). The least direct gap lies at the zone-boundary point k = (0, 1, 0). Here k is in the reciprocal axes of the conventional cell."]}, "run_times": {"relaxation_and_ground_state": ["The learned potential PET-MAD, first guess at the structure, which DFT may not use (12 atoms): 11 s on 4 vCPUs (Intel Xeon).", "r²SCAN+rVV10 single point, 3 runs (12 atoms): from 13 s (24 k-points) to 22 s (24 k-points, spin-polarised) on 4 vCPUs (AMD EPYC), summing to 56 s.", "r²SCAN+rVV10 relaxation (12 atoms, 24 k-points, 6 steps): 33 s on 4 vCPUs (AMD EPYC).", "r²SCAN+rVV10 single point with band energies (12 atoms, 24 k-points, bands at 57 k-points): 12 s on 16 vCPUs (AMD EPYC).", "r²SCAN+rVV10 single point with band energies (12 atoms, 24 k-points, bands at 8 k-points): 18 s on 4 vCPUs (AMD EPYC).", "r²SCAN+rVV10+SOC single point with band energies (12 atoms, 24 k-points, bands at 12 k-points): 34 s on 16 vCPUs (AMD EPYC).", "Together these used 20 vCPU-minutes."]}}